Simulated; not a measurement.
{"formula": "Ba2CaF6", "space_group": "Immm", "property": "point defect", "of": {"defect": "interstitial Ca"}, "method": {"name": "HSE06 supercell at one k-point, with the atoms held where r²SCAN left them after a search in PBEsol, and corrected for its size", "program": "VASP 6.6.1, with our DFT code for the band gap and the permittivities, and pydefect 0.10.1 for the correction"}, "notes": ["Charges from +2 to −2 were calculated, in a supercell of 72 atoms whose images lie 10.3 Å apart. There, at one mean-value k-point, away from Γ, VASP relaxed 14 defect structures with PBEsol, and then, with r²SCAN, the best at each charge that the defect held. A relaxation stops, often at its first step in the second functional, once it is predicted to gain under 4 meV more in the first or 8 meV in the second, and that gain is counted. One that runs out of steps may have up to 50 meV left. The size correction (after Kumagai and Oba) uses a static permittivity of 7.6 to 11.1 by axis.", "A charge more negative than 0 would be unusual for this defect, and isn't counted.", "Only its likeliest places were calculated, so a lower one may have been missed. Only the nearest neighbours are listed, so longer bonds may be left out.", "The remaining notes are on the crystal's structure and ground state.", "The gap of a halide in r²SCAN is typically 25 to 35% too narrow, by our tests."], "caution": "Some of these results are doubtful; see the notes after them.", "values": {"host_band_gap_eV": 8.66, "stable_charges": null, "transition_levels": null}, "structure": {"cell": {"a": 4.219, "b": 5.993, "c": 12.493}, "sites": [["Ba", "4i", 0, 0, 0.3368], ["Ca", "2a", 0, 0, 0], ["F", "4h", 0, 0.278, 0.5], ["F", "8l", 0, 0.2347, 0.1536]], "relaxed_in": "r²SCAN", "starting_structure": "a calculated one from the Alexandria database"}, "ground_state": {"method": "r²SCAN", "program": "our DFT code", "energy_above_hull_meV_per_atom": 43, "magnetic_order": "none"}, "notes_on_the_results": {"notes": ["VASP then ran HSE06 on four of the defect's structures and on the perfect cell, with the atoms held. Those are the states that were stable in r²SCAN or might become so, and the hybrid hasn't tested any other charge. The valence-band top is the perfect cell's highest level, moved by r²SCAN's step from its k-point to the true top, and the gap of 8.7 eV is HSE06's by our DFT code.", "The study in r²SCAN has these doubts. At a charge of −1, but for the move of the conduction-band bottom to HSE06's, electrons are bound hardly more deeply than in the perfect crystal, if at all, and may lie on the host. So that charge isn't counted. A separate search, for the crystal's doping limits, found this defect lower, with a formation energy at the valence-band top of −4.55 eV at a charge of +1. So which charges are stable isn't settled, nor is any level or energy that this undercuts. Whether a charge more negative than +1 is stable isn't known, since that turns on an energy that this method can't give. The hybrid ran only on its structures, so a level beside a charge of +2, +1, 0 and −1 isn't settled here either.", "As the Fermi level rises through the gap, the defect's charge seems to go from +2 to −1. (+2/−1) isn't settled: at a charge of +1, the search for a trapped electron found only one that has at most a quarter of its orbital on any one atom, and whose depth this method can't give. Such a carrier can still be a small polaron that one atom shares with its neighbours. By r²SCAN or r²SCAN+rVV10, with the self-interaction taken out, most that we examined had over two thirds of their orbital on seven atoms. Whatever that state's energy, the charges +2 and 0 cross 7.86 eV above the valence-band top and 0.80 eV below the conduction-band bottom. The charge of −1 may not be stable at all, since the state at a charge of +1 may lie lower.", "Counting from the valence-band top, the study from r²SCAN's energies, in the same gap, has (+2/0) unsettled at 7.71 eV; (0/−1) at 7.86 eV. Not all of that study's levels are settled.", "At a charge of +2, it has 8 F at 2.23 to 2.43 Å. At a charge of −1, with one unpaired electron and 76% of the atoms' spin on eight Ba, it has 4 F at 2.20 to 2.23 Å, and one Ca atom has moved 1.6 Å away from it.", "At a charge of −1 the defect has more electrons than its kind usually holds. The extra electrons may be trapped on the host's atoms beside it, and no run shows whether they would be lower if trapped far away.", "These further numbers aren't settled. By HSE06's own states, at +2, 0, −1 and −2, (+2/−1) lies 0.82 eV below the conduction-band bottom.", "In r²SCAN another spin lay about as low at a charge of 0. The hybrid wasn't run with that spin, so such a charge may be more stable than it seems here.", "HSE06 often makes so wide a gap too narrow, by a few tenths of an eV or, in the widest, by over 2 eV, so levels may lie further from one edge or both than is given, and one just inside the true gap may be missed."], "on_the_method": {"known_error": "This sort of defect wasn't checked systematically, but donors' levels deeper than 0.1 eV were 0.3 eV from measured ones on average, and anion vacancies' 0.5 eV."}}, "run_times": {"this_property": ["Our DFT code, r²SCAN single point (9 atoms, 64 k-points): 6 s on 4 vCPUs (Intel Xeon).", "Our DFT code, HSE06 single point with band energies (9 atoms, 48 k-points, bands at 5 k-points): 29 s on 16 vCPUs (AMD EPYC).", "Our DFT code, r²SCAN single point with band energies (9 atoms, 135 k-points, bands at 4 k-points): 9 s on 4 vCPUs (Intel Xeon).", "Our DFT code, r²SCAN DFPT Γ-point phonons, permittivity and Born charges with their ground state (9 atoms, 64 k-points, further k-points of its own for the field's response): 17 s on 16 vCPUs (AMD EPYC).", "pydefect, finite-size charge corrections, 25 runs: 2 to 6 s each on 4 vCPUs, summing to 63 s.", "Its runs, timed or not, include those on the perfect crystal, and the semilocal search for the defect's structures."]}}